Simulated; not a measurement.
{"formula": "Ta2Co3Ru", "space_group": "P6_3/mmc", "property": "relaxed structure and formation energy", "method": {"name": "r²SCAN", "program": "dft", "known_error": "On magnetic metals in our tests, it missed measured formation enthalpies by 0.08 eV per atom and volumes by 2% on average. Its competing phases and elements may have used any of our builds. Put on one zero, their energies agreed within 0.13 meV per atom in nine of ten, but about one magnetic run in fifty ended in another state."}, "notes": ["A learned potential took the relaxation's first steps, and DFT finished it. No distortion of lower symmetry was looked for, except any that an order of spins or orbitals brings, so the crystal may be unstable against one.", "The values with spin–orbit coupling rest on a further run, with no atom moved and the spins started along c. All the others leave it out.", "The hull is built from a list of measured and predicted phases of these elements, in the same method. Most of those were relaxed by a learned potential and then loosely by DFT, which in a few left the potential's cell as it was.", "In our tests the cohesive energies of 22 transition metals missed by 0.4 eV per atom on average, and a compound carries its elements' errors in proportion.", "The states at the Fermi level are averaged over about 0.1 eV.", "The formation energy is relative to bcc Ta, ferromagnetic fcc Co (lower in r²SCAN than its usual form) and hcp Ru.", "Our list of phases has no other structure of this formula, so none was compared.", "r²SCAN puts the magnetic metals Cr, Fe and Co too low in energy beside many of their compounds, so one that has been made can seem unstable, most of all where that element is among its competing phases. In our tests, the formation energies of CoSb, Co₂P, Zr₂Co, HfCo₂, FeGe, FeSi and Cr₃Si lay about 0.1 to 0.2 eV per atom above measured ones, but those of Pt's alloys with Cr or Fe (CrPt₃, FePt, FePt₃ and Fe₃Pt) lay about as far below.", "r²SCAN can give a metal moments that are too large, or that the real one lacks, and can choose the wrong order."], "caution": "Some of these results are doubtful; see the notes after them.", "values": {"formation_energy_eV_per_atom": -0.138, "energy_above_hull_meV_per_atom": 74, "cohesive_energy_eV_per_atom": 6.2, "band_gap_eV": 0.0, "states_at_fermi_level_per_eV_per_atom": 1.19, "unenhanced_sommerfeld_coefficient_mJ_per_K2_per_mol_of_atoms": 2.81, "density_g_per_cm3": 13.28, "volume_Å3_per_atom": 13.33, "magnetic_order": "antiferromagnetic", "kind_of_order_is_decided_in_this_method": true, "net_moment_μB_per_formula_unit": 0.0, "formation_energy_with_spin_orbit_eV_per_atom": -0.143, "band_gap_with_spin_orbit_eV": 0.0, "states_at_fermi_level_with_spin_orbit_per_eV_per_atom": 1.19, "dimensions_of_bonding": 3, "is_polar": false, "nearest_neighbours_Å": {"Co–Co": 2.32, "Co–Ru": 2.47, "Ta–Co": 2.79}, "neighbours": {"Ta": "9 Co (6 at 2.79 and 3 at 2.94 Å), 3 Ru at 2.82 Å and 4 Ta (1 at 2.87 and 3 at 3.00 Å)", "Co": "4 Co (2 at 2.32 and 2 at 2.46 Å), 2 Ru at 2.47 Å and 6 Ta (4 at 2.79 and 2 at 2.94 Å) [icosahedron]", "Ru": "6 Co at 2.47 Å and 6 Ta at 2.82 Å [icosahedron]"}, "lowest_mixture_of_other_formulas": [{"formula": "TaCo", "space_group": "Pm-3m", "share_of_atoms": 0.333, "formation_energy_eV_per_atom": -0.207, "structure_is_from": "the Materials Project"}, {"formula": "TaRu", "space_group": "P2/m", "share_of_atoms": 0.333, "formation_energy_eV_per_atom": -0.429, "structure_is_from": "our own calculations"}, {"formula": "Co", "share_of_atoms": 0.333}], "energy_above_that_mixture_meV_per_atom": 74}, "structure": {"cell": {"a": 4.776, "c": 8.097}, "sites": [["Ta", "4f", "1/3", "2/3", 0.0729], ["Co", "6h", 0.8283, 0.6566, 0.25], ["Ru", "2a", 0, 0, 0]], "relaxed_in": "r²SCAN", "before_relaxation": {"source": "a calculated one, made by putting other elements into a structure from the Materials Project or the Crystallography Open Database and relaxing it with the learned potential PET-OMat", "space_group": "P6_3/mmc", "cell": {"a": 4.795, "c": 8.034}, "sites": [["Ta", "4f", "1/3", "2/3", 0.0704], ["Co", "6h", 0.8282, 0.6564, 0.25], ["Ru", "2a", 0, 0, 0]]}}, "notes_on_the_results": {"notes": ["In its magnetic order, a distortion strains the crystal by up to 0.3%, which is averaged out in the structure that is given."]}, "run_times": {"relaxation_and_ground_state": ["r²SCAN single point, 6 runs (12 atoms): from 11 s (405 k-points, light settings) to 25 s (405 k-points, spin-polarised, light settings) on 4 vCPUs (AMD EPYC), summing to 1.8 min.", "r²SCAN single point, 14 runs (spin-polarised): from 12 s to 82 s (both of those: 12 atoms, 405 k-points, light settings) on 16 vCPUs (AMD EPYC), summing to 7.7 min.", "r²SCAN relaxation, 6 runs: from 9 s (12 atoms, 320 k-points, 6 steps) to 2.2 min (12 atoms, 320 k-points, spin-polarised, 8 steps) on 16 vCPUs (AMD EPYC), summing to 4.9 min.", "r²SCAN single point with band energies (24 atoms, 270 k-points, bands at 145 k-points, spin-polarised): 1.9 min on 16 vCPUs (AMD EPYC).", "r²SCAN single point with density of states (24 atoms, 54 k-points, 432-point k-mesh for the density of states, spin-polarised): 46 s on 16 vCPUs (AMD EPYC).", "r²SCAN+SOC single point with density of states (24 atoms, 54 k-points, 432-point k-mesh for the density of states): 93 s on 16 vCPUs (AMD EPYC).", "Together these used 4.6 vCPU-hours."]}}